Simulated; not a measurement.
{"formula": "EuZn2As2", "space_group": "P-3m1", "property": "Bader charges", "method": {"name": "r²SCAN, with Bader's analysis of the density", "program": "our DFT code", "known_error": "In our tests on over 100 crystals, our DFT code's and VASP's mean charges of an element differed by 0.01 e in the median, and by about 0.3 e at most, in perchlorates, where our DFT code's match a calculation with all the electrons."}, "notes": ["A Bader charge is not an oxidation state: in a salt it's usually smaller, and in an alloy it also counts how the atoms share the space.", "Our own script averages the atoms' charges, and gives any maximum of the density on a bond between two like atoms of a non-metal or metalloid to those atoms.", "Electrons between the atoms, as in an electride, count as an atom's unless the density has a maximum there.", "The remaining notes are on the crystal's structure and ground state.", "r²SCAN can make the volume of a compound of divalent Eu 5% too small.", "r²SCAN can choose the wrong magnetic order in a metal."], "caution": "The crystal's structure or ground state is in some doubt; see the notes after the results.", "values": {"mean_charges_e": {"Eu": 1.37, "Zn": 0.54, "As": -1.23}, "mean_basin_volumes_Å3": {"Eu": 20.2, "Zn": 15.4, "As": 28.6}}, "structure": {"cell": {"a": 4.205, "c": 7.07}, "sites": [["Eu", "1a", 0, 0, 0], ["Zn", "2d", "1/3", "2/3", 0.3673], ["As", "2d", "1/3", "2/3", 0.7334]], "relaxed_in": "r²SCAN", "starting_structure": "a calculated one from the Materials Project"}, "ground_state": {"method": "r²SCAN", "program": "our DFT code", "energy_above_hull_meV_per_atom": 0, "magnetic_order": "ferromagnetic", "kind_of_order_is_decided_in_this_method": false}, "notes_on_the_results": {"notes": ["The remaining notes are on the crystal's structure and ground state.", "Learned potentials relaxed some other structures of this formula and put them higher, and DFT didn't calculate them, so one may still be lower.", "The magnetic order is undecided, since the lowest states are too close to rank with confidence.", "r²SCAN puts europium's filled 4f states too high, which often closes a gap, and then makes its magnetic order unreliable. In that functional the crystal's electrons nearly fill whole bands, so the real one may well be a semiconductor."]}, "run_times": {"this_property": ["Our DFT code, r²SCAN single point with Bader charges (5 atoms, 1,176 k-points, spin-polarised): 51 s on 4 vCPUs (AMD EPYC)."]}}